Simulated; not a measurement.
{"formula": "Ti3Ni2Pd2P4", "space_group": "Pm", "property": "band gap", "method": {"name": "HSE06, without phonons or spin–orbit coupling", "program": "dft", "known_error": "In our tests HSE06 closed several narrow gaps, of up to 0.3 eV, and an optical one of 0.75 eV. A zero can also be false where the real crystal has a lower symmetry."}, "values": {"band_gap_eV": 0.0}, "structure": {"cell": {"a": 6.185, "b": 3.621, "c": 6.987, "beta": 90.23}, "sites": [["Ti", "1a", 0, 0, 0], ["Ti", "1a", 0.5001, 0, 0.1471], ["Ti", "1b", 0.0606, 0.5, 0.6273], ["Ni", "1a", 0.8974, 0, 0.3712], ["Ni", "1b", 0.156, 0.5, 0.2565], ["Pd", "1a", 0.3874, 0, 0.7401], ["Pd", "1b", 0.6852, 0.5, 0.8777], ["P", "1a", 0.2696, 0, 0.4215], ["P", "1a", 0.7893, 0, 0.6749], ["P", "1b", 0.2793, 0.5, 0.9545], ["P", "1b", 0.7844, 0.5, 0.2131]], "relaxed_in": "r²SCAN", "starting_structure": "a calculated one from the Open Quantum Materials Database"}, "ground_state": {"method": "r²SCAN", "program": "dft", "energy_above_hull_meV_per_atom": 26, "band_gap_eV": 0.0, "magnetic_order": "none"}, "notes_on_the_results": {"notes": ["The valence and conduction bands overlap, by at least 0.37 eV."]}, "run_times": {"this_property": ["HSE06 single point with band energies (11 atoms, 96 k-points, bands at 14 k-points): 45 s on 16 vCPUs (AMD EPYC)."]}}